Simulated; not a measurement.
{"formula": "La2AsN", "space_group": "P2/c", "property": "effective masses", "method": {"name": "r²SCAN+rVV10 without spin–orbit coupling or phonons, as the bare bands' conductivity masses, averaged over each edge's carriers at 300 K", "program": "The DFT code and BoltzTraP2 26.3.1", "known_error": "In our tests against HSE06 with spin–orbit coupling, r²SCAN's mean masses were 8% off for the electrons of 12 semiconductors and 13% off for the holes of nine, which were mostly too light."}, "notes": ["A carrier's mass is the harmonic mean over directions.", "The distance to the next band is the least at one k-point, among the states within 0.1 eV of the edge.", "Coordinates of k are in the reciprocal axes of the conventional cell."], "caution": "The crystal's structure or ground state is in some doubt; see the notes after the results.", "structure": {"cell": {"a": 6.077, "b": 6.039, "c": 12.405, "beta": 116.65}, "sites": [["La", "4g", 0.0918, 0.224, 0.1009], ["La", "4g", 0.3128, 0.229, 0.8512], ["As", "4g", 0.3849, 0.2695, 0.3751], ["N", "4g", 0.0445, 0.1625, 0.6231]], "relaxed_in": "r²SCAN+rVV10", "starting_structure": "a calculated one from the Alexandria database"}, "values": {"electron_mass_mₑ": 0.57, "electron_masses_by_direction_mₑ": {"at 3° from the normal to the ab plane": 0.27, "at 3° from a": 1.0, "along b": 1.6}, "electron_density_of_states_mass_mₑ": 1.0, "effective_density_of_conduction_states_at_300_K_per_cm3": 2.7e+19, "conduction_bottom_at": "near k = (0, 0.14, 0)", "distance_to_the_next_conduction_band_eV": 0.17, "hole_mass_mₑ": 0.52, "hole_masses_by_direction_mₑ": {"at 18° from a": 0.43, "at 18° from the normal to the ab plane": 0.47, "along b": 0.79}, "hole_density_of_states_mass_mₑ": 0.74, "effective_density_of_valence_states_at_300_K_per_cm3": 1.6e+19, "valence_top_at": "near k = (0, 0.05, 0)", "distance_to_the_next_valence_band_eV": 0.0}, "ground_state": {"method": "r²SCAN+rVV10", "program": "dft", "energy_above_hull_meV_per_atom": 131, "magnetic_order": "none"}, "notes_on_the_results": {"notes": ["The remaining notes are on the crystal's structure and ground state.", "Another structure of this formula, one built by analogy with a form of La₂BiN, in space group P4/nmm, lies 51 meV per atom below the crystal.", "At its size, the gap in r²SCAN+rVV10 is typically 20 to 40% too narrow, by our tests, and can be under half the real one."]}, "run_times": {"this_property": ["r²SCAN+rVV10 single point with band energies, 7 runs (16 atoms, 60 k-points): from 16 s (bands at 2 k-points) to 54 s (bands at 320 k-points) on 16 vCPUs (Intel Xeon), summing to 3.9 min.", "BoltzTraP2, band interpolation and Boltzmann transport (16 atoms, 5 bands, 735 irreducible k-points): 24 s on 4 vCPUs (AMD EPYC).", "Together these used 65 vCPU-minutes."]}}